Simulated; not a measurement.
{"formula": "Ni3Al", "space_group": "Pm-3m", "property": "magnetic moments under pressure", "method": {"name": "r²SCAN, from cells of slightly less and more volume with the shape and atoms relaxed, at 0 K", "program": "dft", "known_error": "In our tests of r²SCAN on three strongly magnetic metals, the net moment's fall with pressure was within 12% of the measured one in two of them, but three times too small in YFe₂, and in 29 crystals whose d ln m/d ln V was 1 or more, another meta-GGA found no magnetic order in half, and typically differed by a factor of two in the rest."}, "notes": ["The remaining notes are on the crystal's structure and ground state.", "r²SCAN can give a metal moments that are too large, or that the real one lacks, and can choose the wrong order."], "values": {"log_moment_slope_with_log_volume": 1.03, "hydrostatic_bulk_modulus_GPa": 202}, "measured": ["The measured bulk modulus is 171 GPa (quoted by Luan et al., Crystals, 2018).", "Crystals usually soften as they warm, so a modulus that is measured at room temperature tends to lie below the true one at 0 K.", "Measured: bulk modulus 179 GPa (from single-crystal elastic moduli).", "Measured: bulk modulus 170 GPa.", "Measured: bulk modulus 174 GPa."], "structure": {"cell": {"a": 3.526}, "sites": [["Ni", "3c", 0, 0.5, 0.5], ["Al", "1a", 0, 0, 0]], "relaxed_in": "r²SCAN", "starting_structure": "a calculated one from the Materials Project"}, "ground_state": {"method": "r²SCAN", "program": "dft", "energy_above_hull_meV_per_atom": 0, "magnetic_order": "ferromagnetic"}, "notes_on_the_results": {"notes": ["With 2% less and more volume (steps of 0.02 in ln V), and the shape and atoms relaxed, in the same magnetic order, the pressure changes by +4.23 and −3.86 GPa, which is a bulk modulus of 202 GPa.", "The integral of the spin density's size, which is 0.34 μB per atom, changes by −2.05% when squeezed and by +2.07% when stretched, so d ln m/d ln V is 1.03. The net moment changes by −0.012 and +0.011 μB per formula unit."]}, "run_times": {"this_property": ["r²SCAN relaxation in a fixed cell, 3 runs (4 atoms, 4,394 k-points, spin-polarised, 1 step): 10 to 34 s each on 16 vCPUs (Intel Xeon), summing to 56 s."]}}